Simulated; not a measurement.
{"formula": "La2SnSi", "space_group": "P2_1/m", "property": "Bader charges", "method": {"name": "r²SCAN, with Bader's analysis of the density", "program": "our DFT code", "known_error": "In our tests on over 100 crystals, our DFT code's and VASP's mean charges of an element differed by 0.01 e in the median, and by about 0.3 e at most, in perchlorates, where our DFT code's match a calculation with all the electrons."}, "notes": ["A Bader charge is not an oxidation state: in a salt it's usually smaller, and in an alloy it also counts how the atoms share the space.", "Our own script averages the atoms' charges, and gives any maximum of the density on a bond between two like atoms of a non-metal or metalloid to those atoms.", "Electrons between the atoms, as in an electride, count as an atom's unless the density has a maximum there.", "The values leave out spin–orbit coupling."], "caution": "The crystal's structure or ground state is in some doubt; see the notes after the results.", "structure": {"cell": {"a": 6.33, "b": 4.219, "c": 9.157, "beta": 107.59}, "sites": [["La", "2e", 0.1958, 0.25, 0.4206], ["La", "2e", 0.7262, 0.25, 0.9383], ["Sn", "2e", 0.6324, 0.25, 0.2871], ["Si", "2e", 0.1336, 0.25, 0.7895]], "relaxed_in": "r²SCAN", "starting_structure": "a calculated one from the Alexandria database"}, "values": {"mean_charges_e": {"La": 1.27, "Sn": -1.14, "Si": -1.4}, "mean_basin_volumes_Å3": {"La": 26.2, "Sn": 34.3, "Si": 29.9}}, "ground_state": {"method": "r²SCAN", "program": "our DFT code", "energy_above_hull_meV_per_atom": 42, "magnetic_order": "antiferromagnetic"}, "notes_on_the_results": {"notes": ["The remaining notes are on the crystal's structure and ground state.", "Only some starts reach its moments, and DFT often gives such a metal moments that the real one lacks, so this one's may not be real."]}, "run_times": {"this_property": ["Our DFT code, r²SCAN single point with Bader charges (16 atoms, 200 k-points, spin-polarised): 57 s on 16 vCPUs (AMD EPYC)."]}}